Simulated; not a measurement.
{"formula": "Bi(SO4)F", "space_group": "Pnma", "property": "electric field gradients and quadrupole couplings", "method": {"name": "r²SCAN", "program": "dft", "known_error": "In our tests on 74 crystals, 83 quadrupole couplings of various elements lay typically 10% from the measured ones, and within 25% four times in five, though small ones can be far off."}, "notes": ["The gradients are for atoms at rest. Vzz is the tensor's principal value of largest size. A coupling is the size of eQVzz/h, for the isotope's tabulated quadrupole moment Q (Stone, IAEA, INDC(NDS)-0833, 2021, and for Bi arXiv:2503.19488). A site's number counts its element's sites in the structure's order. The gradients are calculated with harder PAW data than usual, which can change the gradients at elements other than Bi by about a tenth.", "Spin–orbit coupling is left out, which can move the gradients at and beside Bi. In our tests it moved some heavy elements' by next to nothing, and Bi's in Bi₂Se₃ by over half.", "The remaining notes are on the crystal's structure and ground state.", "With spin–orbit coupling a gap in r²SCAN is usually too narrow, so it needn't be nearer the real one than the gap without."], "caution": "The crystal's structure or ground state is in some doubt; see the notes after the results.", "structure": {"cell": {"a": 8.633, "b": 7.091, "c": 6.587}, "sites": [["Bi", "4c", 0.0591, 0.25, 0.1649], ["S", "4c", 0.4103, 0.25, 0.8173], ["O", "4c", 0.0216, 0.25, 0.5133], ["O", "4c", 0.25, 0.25, 0.8844], ["O", "8d", 0.058, 0.5841, 0.1832], ["F", "4c", 0.2913, 0.25, 0.3046]], "relaxed_in": "r²SCAN", "starting_structure": "a guess, made by putting other elements into another crystal's structure, and relaxing or resizing it with learned potentials"}, "values": {"sites": {"Bi": {"Vzz_1e21_V_per_m2": -15.3, "asymmetry": 0.08, "Vzz_axis": "towards a neighbouring F", "isotope": "209Bi", "quadrupole_coupling_size_MHz": 156, "highest_NQR_line_MHz": 26.0}, "S": {"Vzz_1e21_V_per_m2": -1.76, "asymmetry": 0.8, "isotope": "33S", "quadrupole_coupling_size_MHz": 2.96, "highest_NQR_line_MHz": 1.63}, "O1": {"Vzz_1e21_V_per_m2": 14.6, "asymmetry": 0.02, "isotope": "17O", "quadrupole_coupling_size_MHz": 9.02, "highest_NQR_line_MHz": 2.71}, "O2": {"Vzz_1e21_V_per_m2": 13.7, "asymmetry": 0.07, "isotope": "17O", "quadrupole_coupling_size_MHz": 8.47, "highest_NQR_line_MHz": 2.54}, "O3": {"Vzz_1e21_V_per_m2": 14.3, "asymmetry": 0.3, "isotope": "17O", "quadrupole_coupling_size_MHz": 8.85, "highest_NQR_line_MHz": 2.61}, "F": {"Vzz_1e21_V_per_m2": 10.9, "asymmetry": 0.23}}}, "ground_state": {"method": "r²SCAN", "program": "dft", "energy_above_hull_meV_per_atom": 4, "magnetic_order": "none"}, "notes_on_the_results": {"notes": ["Among the atoms of Bi, Vzz lies along 2 different directions.", "By Löwdin's projections, Bi's p orbital along the axis of Vzz holds 0.42 electrons, and the two across it 0.43 each on average. These counts move charge from anions to cations, so they compare only between sites with like neighbours, and to about 0.03 electron. In our tests an imbalance of under 0.2 electron followed the gradient poorly.", "The remaining notes are on the crystal's structure and ground state.", "Learned potentials relaxed some other structures of this formula and put them higher, and DFT didn't calculate them, so one may still be lower.", "Without spin–orbit coupling, a wide gap in r²SCAN of an oxide of Bi is typically within about 10% of the measured edge of absorption."]}, "run_times": {"this_property": ["r²SCAN single point with electric field gradients (28 atoms, 96 k-points, 800 eV cutoff): 22 s on 16 vCPUs (AMD EPYC).", "r²SCAN single point (28 atoms, 96 k-points): 12 s on 16 vCPUs (AMD EPYC).", "Together these used 9.1 vCPU-minutes."]}}